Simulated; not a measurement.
{"formula": "Ta3Ge", "space_group": "I-4", "property": "surface energy and work function", "of": {"face": "(1 1 0)", "termination": "Ta, with Ta at 0.24 Å, Ta at 0.47 Å and Ge at 0.63 Å beneath it as cut"}, "method": {"name": "r²SCAN on a slab", "program": "dft", "known_error": "In our r²SCAN tests, work functions were 0.2 eV too low on average and up to 0.7 (37 faces of 16 crystals), and five elements' mean surface energies within 21% of measurement; compounds' are untested."}, "notes": ["The surface stress is rough: in our test on one face of a metal, it went from 0.8 to 1.9 N/m with the mesh and the thickness.", "The cut breaks 37.1 Ta–Ta (2.96 to 3.69 Å) and 15.9 Ta–Ge (2.62 to 2.92 Å) bonds per nm², for the two new faces together.", "The slab is bare and stoichiometric. A learned potential (PET-OMat) chose its cut and starting positions, from which r²SCAN relaxed it. A reconstruction may have been missed, and no other thickness was tried.", "The values leave out spin–orbit coupling.", "The remaining notes are on the crystal's structure and ground state.", "A real form can lie above another if it is made at high pressure or temperature. DFT can also misrank two forms, as r²SCAN puts rutile above anatase, and hcp Co above bcc."], "values": {"surface_energy_J_per_m2": 2.2, "work_function_eV": 3.87, "tensile_surface_stress_averaged_over_directions_N_per_m": 0.2, "outer_atoms_move_out_from_slab_middle_A": {"Ta": -0.33}}, "structure": {"cell": {"a": 10.354, "c": 5.157}, "sites": [["Ta", "8g", 0.0152, 0.1441, 0.2404], ["Ta", "8g", 0.084, 0.5986, 0.0205], ["Ta", "8g", 0.1893, 0.7151, 0.4903], ["Ge", "8g", 0.0271, 0.2093, 0.7366]], "relaxed_in": "r²SCAN", "starting_structure": "a calculated one from the Materials Project", "slab": {"atoms": 32, "thickness_A": 14.6, "surface_cell": {"a": 5.16, "b": 7.76, "gamma": 70.6}}}, "ground_state": {"method": "r²SCAN", "program": "dft", "energy_above_hull_meV_per_atom": 19, "magnetic_order": "none"}, "notes_on_the_results": {"notes": ["The remaining notes are on the crystal's structure and ground state.", "The crystal lies 19 meV per atom above another structure of this formula, one from the Materials Project in space group P4_2/n."]}, "run_times": {"this_property": ["The learned potential PET-OMat, first guess at the structure, which DFT may not use (16 atoms): 9 s on 4 vCPUs (AMD EPYC).", "The learned potential PET-OMat, screening and relaxations of candidate slabs, 3 runs (at most 112 atoms): from 60 s (1 face) to 4.0 min (14 faces) on 16 vCPUs, summing to 6.2 min.", "r²SCAN relaxation in a fixed cell, 4 runs (cell with vacuum): from 88 s (32 atoms, 49 k-points, 7 steps) to 2.9 min (48 atoms, 25 k-points, 6 steps) on 16 vCPUs (AMD EPYC), summing to 9.2 min.", "r²SCAN single point, 7 runs: from 75 s (32 atoms, 121 k-points, cell with vacuum) to 3.1 min (48 atoms, 49 k-points, cell with vacuum) on 16 vCPUs (AMD EPYC), summing to 14 min.", "Together these used 7.8 vCPU-hours.", "These runs were for 4 cuts of its faces together."]}}